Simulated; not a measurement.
{"formula": "Ga3Al2P3S3", "space_group": "Pmm2", "property": "electronic permittivity and Born charges", "method": {"name": "HSE06 perturbation theory, with the ions held, on the structure from r²SCAN", "program": "dft", "known_error": "In our tests of HSE06 on 19 crystals without moments, the electronic permittivity was typically 2% from the measured one, and at worst 35% too low."}, "notes": ["The indices and the reflectance, at normal incidence, hold well below the gap and above the vibrations, and the polarisability is by Clausius and Mossotti's relation. A single permittivity is a mean over directions, and the single index and the reflectance follow from the mean electronic permittivity. The principal indices are listed lowest first, and the birefringence is their spread.", "Tensors have x along a and y in the plane of a and b, and a Born tensor is that of the atom at its site's listed position, with a row for each direction of the field. An element's sites are numbered in the structure's order.", "The structure's stability wasn't tested in HSE06.", "The remaining notes are on the crystal's structure and ground state.", "The gap in r²SCAN is typically 20 to 30% too narrow, by our tests."], "caution": "Some of these results are doubtful; see the notes after them.", "structure": {"cell": {"a": 3.784, "b": 11.364, "c": 5.423}, "sites": [["Ga", "1a", 0, 0, 0], ["Ga", "2h", 0.5, 0.1678, 0.492], ["Al", "2g", 0, 0.344, 0.9824], ["P", "1c", 0.5, 0, 0.7445], ["P", "2g", 0, 0.1737, 0.2393], ["S", "1b", 0, 0.5, 0.2175], ["S", "2h", 0.5, 0.3362, 0.7348]], "relaxed_in": "r²SCAN", "starting_structure": "a calculated one, made by putting other elements into a structure from the Materials Project or the Crystallography Open Database and relaxing it with the learned potential PET-OMat"}, "values": {"electronic_permittivity": 6.33, "refractive_index": 2.52, "principal_refractive_indices": [2.454, 2.531, 2.563], "birefringence": 0.109, "reflectance_below_the_gap": 0.186, "electronic_polarisability_Å3_per_formula_unit": 35.6, "electronic_permittivity_tensor": [[6.57, 0, 0], [0, 6.02, 0], [0, 0, 6.4]], "born_charges_e": [{"site": "Ga1", "mean": 1.94, "tensor": [[2.14, 0, 0], [0, 1.58, 0], [0, 0, 2.12]]}, {"site": "Ga2", "mean": 2.2, "tensor": [[2.25, 0, 0], [0, 1.92, 0.1], [0, -0.14, 2.44]]}, {"site": "Al", "mean": 2.68, "tensor": [[2.69, 0, 0], [0, 3.2, 0.66], [0, -0.7, 2.13]]}, {"site": "P1", "mean": -1.86, "tensor": [[-2.07, 0, 0], [0, -1.47, 0], [0, 0, -2.05]]}, {"site": "P2", "mean": -1.91, "tensor": [[-2.03, 0, 0], [0, -1.72, 0.05], [0, 0.29, -1.99]]}, {"site": "S1", "mean": -1.98, "tensor": [[-1.07, 0, 0], [0, -3.58, 0], [0, 0, -1.3]]}, {"site": "S2", "mean": -2.02, "tensor": [[-2.41, 0, 0], [0, -1.67, -0.8], [0, -0.37, -1.96]]}]}, "ground_state": {"method": "r²SCAN", "program": "dft", "energy_above_hull_meV_per_atom": 37, "magnetic_order": "none"}, "notes_on_the_results": {"notes": ["Those differ slightly, which adds to the error of any difference between the runs, and can by itself fail a check.", "The field's first k-mesh was too coarse, so HSE06's response is from a finer one."]}, "run_times": {"this_property": ["HSE06 single point (11 atoms, 24 k-points): 16 s on 16 vCPUs (Intel Xeon).", "HSE06 DFPT permittivity and Born charges with their ground state (11 atoms, 24 k-points): 11 min on 16 vCPUs (Intel Xeon).", "r²SCAN DFPT permittivity and Born charges with their ground state (11 atoms, 24 k-points): 55 s on 4 vCPUs (AMD EPYC).", "r²SCAN DFPT permittivity and Born charges with their ground state (11 atoms, 64 k-points, further k-points of its own for the field's response): 27 s on 16 vCPUs (Intel Xeon).", "HSE06 DFPT permittivity and Born charges with their ground state (11 atoms, 72 k-points, further k-points of its own for the field's response): 2.2 min on 32 vCPUs (Intel Xeon).", "Together these used 4.3 vCPU-hours."]}}